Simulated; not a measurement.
{"formula": "Cs3YSc2Se6", "space_group": "C2/m", "property": "band gap", "method": {"name": "HSE06, without phonons or spin–orbit coupling, but for the values that name the coupling", "program": "dft", "known_error": "In our tests on 150 semiconductors to which it gave 1 to 4 eV, HSE06 missed the measured gap by 0.3 eV on average, and was up to about 1 eV too narrow in ionic ones."}, "notes": ["HSE06's band edges were sought on its k-mesh, at points where the ground state's bands lie at or near their edges, and where its own levels pointed to a narrower gap. So a place that symmetry doesn't fix is usually taken from those bands, and is only rough.", "The change that spin–orbit coupling makes to the gap is from HSE06 made self-consistent with it.", "In our tests on 16 gaps under 4 eV, HSE06 with the coupling was 0.2 eV narrower than measured on average, and it can be 1 eV narrower in an ionic crystal.", "Coordinates of k are in the reciprocal axes of the conventional cell."], "structure": {"cell": {"a": 7.071, "b": 12.244, "c": 8.593, "beta": 105.94}, "sites": [["Cs", "2a", 0, 0, 0], ["Cs", "4g", 0, 0.3363, 0], ["Y", "2d", 0, 0.5, 0.5], ["Sc", "4h", 0, 0.1669, 0.5], ["Se", "4i", 0.2146, 0, 0.68], ["Se", "8j", 0.2332, 0.3272, 0.6814]], "relaxed_in": "r²SCAN+rVV10", "starting_structure": "a calculated one from the Alexandria database"}, "values": {"band_gap_eV": 2.32, "gap_type": "indirect", "valence_top_at": "Γ", "conduction_bottom_at": "zone-boundary point k = (0, 1, 0)", "least_direct_gap_eV": 2.87, "least_direct_gap_at": "near k = (0.5, 0.28, −0.47)", "band_gap_with_spin_orbit_eV": 2.17, "least_direct_gap_with_spin_orbit_eV": 2.83}, "ground_state": {"method": "r²SCAN+rVV10", "program": "dft", "energy_above_hull_meV_per_atom": 8, "band_gap_eV": 1.78, "magnetic_order": "none"}, "run_times": {"this_property": ["HSE06 single point with band energies, 2 runs (12 atoms, bands at 5 k-points): 20 s (30 k-points) and 29 s (12 k-points) on 16 vCPUs (AMD EPYC).", "r²SCAN+SOC single point with band energies (12 atoms, 18 k-points, with a search for the band edges over many further k-points): 12 s on 16 vCPUs (Intel Xeon).", "HSE06+SOC single point with band energies (12 atoms, 12 k-points, bands at 1 k-point): 31 s on 32 vCPUs (AMD EPYC).", "r²SCAN single point, 2 runs (12 atoms): 8 s (24 k-points) and 35 s (108 k-points) on 4 vCPUs.", "r²SCAN single point with band energies, 2 runs (12 atoms, 24 k-points): 4 s (bands at 52 k-points) and 9 s (bands at 77 k-points) on 16 vCPUs (AMD EPYC).", "r²SCAN single point with band energies (12 atoms, 24 k-points, bands at 34 k-points): 24 s on 4 vCPUs (Intel Xeon).", "Together these used 41 vCPU-minutes."]}}